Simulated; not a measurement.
{"formula": "Rh2CuBi", "space_group": "Fm-3m", "property": "plasma frequency and Fermi velocity", "method": {"name": "r²SCAN", "program": "The DFT code and BoltzTraP2 26.3.1", "known_error": "In our tests on 28 metals, its plasma frequencies missed the measured ones by 13% in the median and were mostly too high, most of all in the magnets Fe and FeSn, at 1.7 and 2.6 times the measured."}, "notes": ["BoltzTraP2 interpolated the bands from 120 irreducible k-points. The sums over the Fermi surface are at 300 K, without spin–orbit coupling. The plasma frequency is Drude's, unscreened. All electrons are taken to have one mean free path λ, which isn't calculated. Correlations that make electrons heavier are left out.", "These are the figures of the magnetic order that is given, and can change much with that order."], "caution": "The crystal's structure or ground state is in some doubt; see the notes after the results.", "values": {"plasma_frequency_eV": 4.74, "rms_fermi_velocity_1e5_m_per_s": 4.16, "resistivity_times_mean_free_path_1e-16_ohm_m2": 11.2, "spin_polarisation_of_current_percent": 7}, "structure": {"cell": {"a": 6.304}, "sites": [["Rh", "8c", 0.25, 0.25, 0.25], ["Cu", "4a", 0, 0, 0], ["Bi", "4b", 0.5, 0.5, 0.5]], "relaxed_in": "r²SCAN", "starting_structure": "a calculated one from the Alexandria database"}, "ground_state": {"method": "r²SCAN", "program": "dft", "energy_above_hull_meV_per_atom": 102, "magnetic_order": "ferromagnetic", "kind_of_order_is_decided_in_this_method": false}, "notes_on_the_results": {"notes": ["The mean plasma frequency is 3.46 eV for the majority spin and 3.23 eV for the minority spin, which add in squares. In these sums the two spins have 0.54 and 0.23 states per eV and atom, with root-mean-square velocities of 3.63 and 5.17 × 10⁵ m/s. With one relaxation time, the current's spin polarisation is 7%, in favour of the majority spin.", "The remaining notes are on the crystal's structure and ground state.", "The magnetic order is undecided, since the lowest states are too close to rank with confidence. DFT often gives a metal weak moments that the real one lacks, so this one's may not be real."]}, "run_times": {"this_property": ["r²SCAN single point with band energies, 2 runs (4 atoms, 15×15×15 k-mesh, spin-polarised): 13 s (bands at 56 k-points) and 18 s (bands at 120 k-points) on 4 vCPUs (AMD EPYC).", "r²SCAN single point with band energies (4 atoms, 15×15×15 k-mesh, bands at 320 k-points, spin-polarised): 8 s on 16 vCPUs (AMD EPYC).", "BoltzTraP2, band interpolation and Boltzmann transport, 2 runs (4 atoms, 7 bands): 19 s (56 irreducible k-points) and 21 s (120 irreducible k-points) on 4 vCPUs (Intel Xeon).", "Together these used 6.9 vCPU-minutes."]}}